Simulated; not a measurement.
{"formula": "Au2InGa2", "space_group": "P2_1/m", "property": "Mössbauer parameters", "of": {"nucleus": "197Au"}, "method": {"name": "r²SCAN", "program": "dft", "known_error": "Those of linear gold(I) were 11 to 38% too small, and those of square-planar gold(III) up to 1.9 mm/s off, most of all where the measured one is near zero."}, "notes": ["Spin–orbit coupling is left out, which can move the gradients at and beside Au and In. In our tests it moved some heavy elements' by next to nothing, and Bi's in Bi₂Se₃ by over half.", "The line was fitted to shifts from −1.47 to +2.45 mm/s, so one outside that range may be further off."], "caution": "The crystal's structure or ground state is in some doubt; see the notes after the results.", "structure": {"cell": {"a": 5.139, "b": 4.393, "c": 8.918, "beta": 92.5}, "sites": [["Au", "2e", 0.1738, 0.25, 0.0389], ["Au", "2e", 0.2763, 0.25, 0.6385], ["In", "2e", 0.669, 0.25, 0.1676], ["Ga", "2e", 0.7841, 0.25, 0.5117], ["Ga", "2e", 0.7682, 0.25, 0.8018]], "relaxed_in": "r²SCAN", "starting_structure": "a calculated one from the Alexandria database"}, "values": {"sites": {"Au1": {"isomer_shift_mm_per_s": null, "quadrupole_splitting_mm_per_s": 1.92, "Vzz_1e21_V_per_m2": 17.9, "asymmetry": 0.27, "Vzz_axis": "at 65° to its shortest bond (to Ga)"}, "Au2": {"isomer_shift_mm_per_s": null, "quadrupole_splitting_mm_per_s": 1.75, "Vzz_1e21_V_per_m2": 15.5, "asymmetry": 0.63, "Vzz_axis": "at 74° to its shortest bond (to Ga)"}}}, "ground_state": {"method": "r²SCAN", "program": "dft", "energy_above_hull_meV_per_atom": 91, "magnetic_order": "none"}, "notes_on_the_results": {"notes": ["The parameters are for atoms at rest. Velocities are for the γ ray of 77.3 keV. The splitting has the sign of eQVzz, for the ground level's tabulated quadrupole moment Q of +547 mb (Stone, IAEA, INDC(NDS)-0833, 2021). A site's number counts its element's sites in the structure's order.", "At Au1 the isomer shift comes out as +3.41 mm/s.", "At Au2 the isomer shift comes out as +4.17 mm/s.", "By Löwdin's projections in the DFT code, Au1's d orbitals hold 9.61 electrons, and dxy + dx²−y² − (dxz + dyz)/2 − dz² is −0.05, with z along the axis of Vzz; Au2's d orbitals hold 9.57 electrons, and dxy + dx²−y² − (dxz + dyz)/2 − dz² is −0.05, with z along the axis of Vzz. These counts move charge from anions to cations, so they compare only between sites with like neighbours, and to about 0.03 electron. A positive imbalance makes Vzz more positive, but uneven p orbitals, which aren't counted, often outweigh it.", "The isomer shift is against a source in Pt, from the density at the nucleus by a straight line that is fitted to the measured shifts of 12 sites. It misses those by nearly a fifth of their range, so the shift isn't given as a value.", "The remaining notes are on the crystal's structure and ground state.", "The crystal lies 91 meV per atom above another structure of this formula, one from the Materials Project in space group P6_3/mmc."]}, "run_times": {"this_property": ["r²SCAN single point with electric field gradients (10 atoms, 2,002 k-points): 65 s on 16 vCPUs (Intel Xeon).", "r²SCAN single point with electric field gradients on a coarser k-mesh as a check (10 atoms, 900 k-points): 49 s on 4 vCPUs (Intel Xeon).", "r²SCAN single point (10 atoms, 448 k-points): 34 s on 16 vCPUs (Intel Xeon).", "Together these used 30 vCPU-minutes."]}}